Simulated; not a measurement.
{"formula": "Rb2AlNp3O12", "space_group": "R-3m", "property": "relaxed structure and formation energy", "method": {"name": "r²SCAN", "program": "dft", "known_error": "On compounds of Pa to Cm in our tests, with or without rVV10, it missed over 50 measured formation enthalpies by 0.07 to 0.08 eV per atom and 147 volumes by 2.2% on average."}, "notes": ["A learned potential took the relaxation's first steps, and DFT finished it. No distortion of lower symmetry was looked for, except any that an order of spins or orbitals brings, so the crystal may be unstable against one.", "The values with spin–orbit coupling rest on a further run, with no atom moved and the spins started along c. All the others leave it out. With Pa to Cm we haven't tested the coupling's effect on the formation energy against measurement, and it can differ much between functionals and between programs.", "The hull is built from a list of measured and predicted phases of these elements, in the same method. Most of those were relaxed by a learned potential and then loosely by DFT, which in a few left the potential's cell as it was.", "In our tests the cohesive energies of Th to Cm missed by up to 1 eV per atom.", "The states at the Fermi level are averaged over about 0.1 eV.", "A label such as O1 counts that element's sites, in the structure's order.", "The formation energy is relative to bcc Rb, fcc Al, α-Np and O₂ molecules.", "Our list of phases has no other structure of this formula, so none was compared.", "A partly filled 5f shell has several states in r²SCAN, and a calculation can end in one that is up to 0.1 eV per atom above the lowest, with another gap and another ranking of the magnetic orders.", "The moments on neptunium are the spins alone, without the orbital moment, which opposes the spin and is usually as large or larger. The real moments on neptunium, and their order, may be quite different, or they may vanish.", "Neptunium has no stable isotope, so this crystal is radioactive.", "r²SCAN can give a metal moments that are too large, or that the real one lacks, and can choose the wrong order."], "caution": "Some of these results are doubtful; see the notes after them.", "values": {"formation_energy_eV_per_atom": -2.823, "energy_above_hull_meV_per_atom": 57, "cohesive_energy_eV_per_atom": 5.73, "band_gap_eV": 0.0, "states_at_fermi_level_per_eV_per_atom": 0.71, "unenhanced_sommerfeld_coefficient_mJ_per_K2_per_mol_of_atoms": 1.68, "density_g_per_cm3": 6.15, "volume_Å3_per_atom": 16.53, "magnetic_order": "antiferromagnetic", "kind_of_order_is_decided_in_this_method": false, "net_moment_μB_per_formula_unit": 0.0, "formation_energy_with_spin_orbit_eV_per_atom": -2.881, "band_gap_with_spin_orbit_eV": 0.0, "states_at_fermi_level_with_spin_orbit_per_eV_per_atom": 0.67, "dimensions_of_bonding": 3, "is_polar": false, "nearest_neighbours_Å": {"Al–O": 1.89, "Np–O": 1.91, "Rb–O": 3.21}, "neighbours": {"Rb": "9 O (3 at 3.21, 3 at 3.38 and 3 at 3.44 Å) [9 more O at 3.87 to 3.96 Å]", "Al": "6 O at 1.89 Å [AlO₆ octahedron]", "Np": "6 O (2 at 1.91 and 4 at 2.11 Å) [NpO₆ octahedron, uneven bonds]", "O1": "1 Al at 1.89 Å, 1 Np at 1.91 Å and 1 Rb at 3.38 Å", "O2": "2 Np at 2.11 Å (134° apart) and 2 Rb at 3.21 and 3.44 Å"}, "shortest_distances_of_other_pairs_Å": {"Al–Np": 3.62, "Np–Np": 3.89}, "lowest_mixture_of_other_formulas": [{"formula": "Rb2Np2O7", "space_group": "Imma", "share_of_atoms": 0.611, "formation_energy_eV_per_atom": -2.879, "structure_is_by_analogy": true}, {"formula": "NpO3", "space_group": "I4/mcm", "share_of_atoms": 0.222, "formation_energy_eV_per_atom": -2.971, "structure_is_by_analogy": true}, {"formula": "Al2O3", "space_group": "R-3c", "share_of_atoms": 0.139, "formation_energy_eV_per_atom": -3.308, "structure_is_from": "the Materials Project"}, {"formula": "O2", "space_group": "C2/m", "share_of_atoms": 0.028, "formation_energy_eV_per_atom": -0.028, "structure_is_from": "the Materials Project"}], "energy_above_that_mixture_meV_per_atom": 57}, "structure": {"cell": {"a": 7.773, "c": 17.057}, "sites": [["Rb", "6c", 0, 0, 0.3715], ["Al", "3a", 0, 0, 0], ["Np", "9d", 0.5, 0, 0.5], ["O", "18h", 0.1169, 0.8831, 0.9381], ["O", "18h", 0.1294, 0.8706, 0.1979]], "relaxed_in": "r²SCAN", "before_relaxation": {"source": "a calculated one from the Alexandria database", "space_group": "R-3m", "cell": {"a": 7.831, "c": 17.336}, "sites": [["Rb", "6c", 0, 0, 0.372], ["Al", "3a", 0, 0, 0], ["Np", "9d", 0.5, 0, 0.5], ["O", "18h", 0.117, 0.883, 0.938], ["O", "18h", 0.1293, 0.8707, 0.1968]]}}, "notes_on_the_results": {"notes": ["Through its 6 O, Al shares corners with 6 Np. Through its 6 O, Np shares corners with 2 Al and 4 Np (Np–O–Np 134°). That count leaves out Rb.", "The magnetic order is undecided, since the lowest states are too close to rank with confidence.", "Any gap is under 0.05 eV. Its Fermi level lies about 0.1 eV above a gap of about 0.5 eV, with 4 electrons between them for every 36 atoms, and less than 0.1 eV below a gap of about 1.2 eV, with 2 holes between them for every 36 atoms. r²SCAN puts the filled 5f levels of neptunium too high and the empty ones too low, which can close a gap. Such salts are usually insulators, so the real crystal may well have a gap."]}, "run_times": {"relaxation_and_ground_state": ["The learned potential PET-OMat, first guess at the structure, which DFT may not use (18 atoms): 9 s on 4 vCPUs (AMD EPYC).", "r²SCAN single point, 3 runs (18 atoms): from 24 s (4×4×4 k-mesh, light settings) to 56 s (50 k-points, spin-polarised) on 4 vCPUs (Intel Xeon), summing to 2.1 min.", "r²SCAN single point, 12 runs (spin-polarised): from 17 s to 3.9 min (both of those: 36 atoms, 32 k-points, light settings) on 16 vCPUs (Intel Xeon), summing to 18 min.", "r²SCAN relaxation (18 atoms, 5×5×5 k-mesh, spin-polarised, 6 steps): 81 s on 16 vCPUs (Intel Xeon).", "r²SCAN single point with band energies (36 atoms, 200 k-points, bands at 48 k-points, spin-polarised): 1.8 min on 16 vCPUs (Intel Xeon).", "r²SCAN single point with density of states (36 atoms, 32 k-points, 256-point k-mesh for the density of states, spin-polarised): 60 s on 16 vCPUs (Intel Xeon).", "r²SCAN+SOC single point with density of states (36 atoms, 32 k-points, 256-point k-mesh for the density of states): 13 min on 16 vCPUs (Intel Xeon).", "Together these used 9.4 vCPU-hours."]}}